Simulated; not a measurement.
{"formula": "SrMg4Pd2", "space_group": "P4_2/mnm", "property": "relaxed structure and formation energy", "method": {"name": "r²SCAN", "program": "dft", "known_error": "On alloys and other crystals with few anions or none in our tests, it missed measured formation enthalpies by 0.05 eV per atom and volumes by 1.5% on average. Its competing phases and elements may have used any of our builds. Put on one zero, their energies agreed within 0.13 meV per atom in nine of ten, but about one magnetic run in fifty ended in another state."}, "notes": ["A learned potential took the relaxation's first steps, and DFT finished it. No distortion of lower symmetry was looked for, except any that an order of spins or orbitals brings, so the crystal may be unstable against one.", "The hull is built from a list of measured and predicted phases of these elements, in the same method. Most of those were relaxed by a learned potential and then loosely by DFT, which in a few left the potential's cell as it was.", "In our tests the cohesive energies of 22 transition metals missed by 0.4 eV per atom on average, and a compound carries its elements' errors in proportion.", "The states at the Fermi level are averaged over about 0.1 eV.", "The formation energy is relative to fcc Sr (ferromagnetic in r²SCAN, unlike the real metal; the moments lower that metal by about 8 meV per Sr atom), hcp Mg and fcc Pd (ferromagnetic in r²SCAN, unlike the real metal; the moments lower that metal by about 10 meV per Pd atom).", "Our list of phases has no other structure of this formula, so none was compared."], "values": {"formation_energy_eV_per_atom": -0.476, "energy_above_hull_meV_per_atom": 5, "cohesive_energy_eV_per_atom": 2.88, "band_gap_eV": 0.0, "states_at_fermi_level_per_eV_per_atom": 0.46, "unenhanced_sommerfeld_coefficient_mJ_per_K2_per_mol_of_atoms": 1.09, "density_g_per_cm3": 4.31, "volume_Å3_per_atom": 21.89, "magnetic_order": "none", "dimensions_of_bonding": 3, "is_polar": false, "nearest_neighbours_Å": {"Mg–Pd": 2.74, "Sr–Pd": 3.2}, "neighbours": {"Sr": "6 Pd (2 at 3.20 and 4 at 3.48 Å) and 12 Mg (8 at 3.65 and 4 at 3.68 Å)", "Mg": "3 Pd (2 at 2.74 and 1 at 2.79 Å), 6 Mg (1 at 2.94, 1 at 3.07 and 4 at 3.10 Å) and 3 Sr (2 at 3.65 and 1 at 3.68 Å)", "Pd": "6 Mg (4 at 2.74 and 2 at 2.79 Å) and 3 Sr (1 at 3.20 and 2 at 3.48 Å)"}, "lowest_mixture_of_other_formulas": [{"formula": "SrMg2Pd", "space_group": "Cmcm", "share_of_atoms": 0.571, "formation_energy_eV_per_atom": -0.445, "structure_is_from": "the Materials Project"}, {"formula": "Mg2Pd", "space_group": "Fd-3m", "share_of_atoms": 0.429, "formation_energy_eV_per_atom": -0.528, "structure_is_from": "the Materials Project"}], "energy_above_that_mixture_meV_per_atom": 5}, "structure": {"cell": {"a": 8.321, "c": 4.426}, "sites": [["Sr", "2a", 0, 0, 0], ["Mg", "8i", 0.162, 0.5882, 0], ["Pd", "4f", 0.2716, 0.2716, 0]], "relaxed_in": "r²SCAN", "before_relaxation": {"source": "a calculated one from the Alexandria database", "space_group": "P4_2/mnm", "cell": {"a": 8.308, "c": 4.506}, "sites": [["Sr", "2a", 0, 0, 0], ["Mg", "8i", 0.1618, 0.5883, 0], ["Pd", "4f", 0.2715, 0.2715, 0]]}}, "notes_on_the_results": {"notes": ["The relaxed crystal is itself among the listed phases, one from Alexandria.", "No moments survive from a start with parallel spins."]}, "run_times": {"relaxation_and_ground_state": ["The learned potential PET-MAD, first guess at the structure, which DFT may not use (14 atoms): 13 s on 4 vCPUs (Intel Xeon).", "r²SCAN single point, 4 runs (14 atoms): from 12 s (108 k-points, light settings) to 26 s (300 k-points) on 4 vCPUs (AMD EPYC), summing to 79 s.", "r²SCAN relaxation (14 atoms, 160 k-points, 5 steps): 10 s on 16 vCPUs (AMD EPYC).", "r²SCAN single point with band energies (14 atoms, 160 k-points, bands at 84 k-points): 12 s on 16 vCPUs (AMD EPYC).", "Together these used 12 vCPU-minutes."]}}